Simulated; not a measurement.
{"formula": "CaZnGe", "space_group": "Pnma", "property": "relaxed structure and formation energy", "method": {"name": "r²SCAN", "program": "dft", "known_error": "On alloys and other crystals with few anions or none in our tests, it missed measured formation enthalpies by 0.05 eV per atom and volumes by 1.5% on average. Its competing phases and elements may have used any of our builds. Put on one zero, their energies agreed within 0.13 meV per atom in nine of ten, but about one magnetic run in fifty ended in another state."}, "notes": ["A learned potential took the relaxation's first steps, and DFT finished it. No distortion of lower symmetry was looked for, except any that an order of spins or orbitals brings, so the crystal may be unstable against one.", "The hull is built from a list of measured and predicted phases of these elements, in the same method. Most of those were relaxed by a learned potential and then loosely by DFT, which in a few left the potential's cell as it was.", "The states at the Fermi level are averaged over about 0.1 eV.", "The formation energy is relative to fcc Ca, hcp Zn and diamond Ge."], "structure": {"cell": {"a": 7.351, "b": 4.36, "c": 7.607}, "sites": [["Ca", "4c", 0.0038, 0.25, 0.2035], ["Zn", "4c", 0.1725, 0.25, 0.5789], ["Ge", "4c", 0.2864, 0.25, 0.9048]], "relaxed_in": "r²SCAN", "before_relaxation": {"source": "a calculated one from the Open Quantum Materials Database", "space_group": "Pnma", "cell": {"a": 7.31, "b": 4.368, "c": 7.79}, "sites": [["Ca", "4c", 0.0066, 0.25, 0.1974], ["Zn", "4c", 0.164, 0.25, 0.5742], ["Ge", "4c", 0.2826, 0.25, 0.8989]]}}, "values": {"formation_energy_eV_per_atom": -0.595, "energy_above_hull_meV_per_atom": 29, "cohesive_energy_eV_per_atom": 3.07, "band_gap_eV": 0.0, "states_at_fermi_level_per_eV_per_atom": 0.11, "unenhanced_sommerfeld_coefficient_mJ_per_K2_per_mol_of_atoms": 0.27, "density_g_per_cm3": 4.85, "volume_Å3_per_atom": 20.32, "magnetic_order": "none", "dimensions_of_bonding": 3, "is_polar": false, "nearest_neighbours_Å": {"Zn–Ge": 2.57, "Ca–Zn": 3.03}, "neighbours": {"Ca": "6 Zn at 3.03 to 3.36 Å, 6 Ge (3 at 3.08, 2 at 3.16 and 1 at 3.38 Å) and 4 Ca (2 at 3.74 and 2 at 3.79 Å)", "Zn": "4 Ge (2 at 2.57, 1 at 2.62 and 1 at 2.84 Å) and 6 Ca at 3.03 to 3.36 Å", "Ge": "4 Zn (2 at 2.57, 1 at 2.62 and 1 at 2.84 Å) and 6 Ca (3 at 3.08, 2 at 3.16 and 1 at 3.38 Å)"}, "shortest_distances_of_other_pairs_Å": {"Zn–Zn": 3.55}, "lowest_mixture_of_other_formulas": [{"formula": "Ca3Zn2Ge3", "space_group": "Cmcm", "share_of_atoms": 0.805, "formation_energy_eV_per_atom": -0.608, "structure_is_from": "Alexandria"}, {"formula": "Ca4Zn51", "space_group": "R-3", "share_of_atoms": 0.108, "formation_energy_eV_per_atom": -0.196, "structure_is_from": "the Materials Project"}, {"formula": "Ca3Zn4Ge4", "space_group": "Immm", "share_of_atoms": 0.087, "formation_energy_eV_per_atom": -0.498, "structure_is_from": "Alexandria"}], "energy_above_that_mixture_meV_per_atom": -41}, "notes_on_the_results": {"notes": ["The crystal lies 29 meV per atom above another structure of this formula, one from the Materials Project in space group P6_3/mmc. That structure has a formation energy of −0.624 eV per atom and 21.6 Å³ per atom, and is listed with 6 atoms in its primitive cell. On its own mesh of k-points, that structure's gap is zero in r²SCAN. The Materials Project or the COD lists a sample in that space group.", "The relaxed crystal is itself among the listed phases, one built by analogy with a form of CaMgGe.", "No lower state came from starting with parallel spins.", "It has no gap, as the valence and conduction bands overlap, by at least 0.54 eV."]}, "run_times": {"relaxation_and_ground_state": ["The learned potential PET-MAD, first guess at the structure, which DFT may not use (12 atoms): 9 s on 4 vCPUs (Intel Xeon).", "r²SCAN single point, 5 runs (12 atoms): from 22 s (128 k-points, light settings) to 45 s (360 k-points) on 4 vCPUs (Intel Xeon), summing to 3.0 min.", "r²SCAN relaxation (12 atoms, 160 k-points, 5 steps): 28 s on 16 vCPUs (Intel Xeon).", "r²SCAN single point with band energies, 2 runs (12 atoms, 180 k-points): 16 s (bands at 190 k-points) and 39 s (bands at 526 k-points) on 16 vCPUs (Intel Xeon).", "r²SCAN single point with band energies, 2 runs (12 atoms, 180 k-points): 36 s (bands at 7 k-points) and 46 s (bands at 34 k-points) on 4 vCPUs (Intel Xeon).", "Together these used 40 vCPU-minutes."]}}